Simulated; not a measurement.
{"formula": "BaDy2Te4", "space_group": "Pnma", "property": "effective masses", "method": {"name": "r²SCAN+rVV10 without spin–orbit coupling or phonons, as the bare bands' conductivity masses, averaged over each edge's carriers at 300 K", "program": "Our DFT code and BoltzTraP2 26.3.1", "known_error": "We have no test with 4f electrons in the core, and in our tests against HSE06 with spin–orbit coupling, r²SCAN's mean masses were 8% off for the electrons of 12 semiconductors and 13% off for the holes of nine, which were mostly too light."}, "notes": ["A carrier's mass is the harmonic mean over directions.", "The distance to the next band is the least at one k-point, among the states within 0.1 eV of the edge.", "Spin–orbit coupling on its heavy atoms can change the masses markedly.", "Real 4f levels, which are left out, can lie within the gap, and then take the place of a band edge.", "The remaining notes are on the crystal's structure and ground state.", "Dy is calculated as trivalent, with its 4f electrons held in the core, so their moment and levels are left out. Its PAW file is pslibrary's, regenerated with an added f projector that was set by agreement with VASP.", "Without spin–orbit coupling, a narrow gap in r²SCAN+rVV10 of a compound of Sb, Te, Hg or Tl can be too wide as well as too narrow.", "With spin–orbit coupling a gap in r²SCAN+rVV10 is usually too narrow, so it needn't be nearer the real one than the gap without.", "The ground state's values with spin–orbit coupling are our DFT code's without it, plus the changes that VASP finds in r²SCAN, since our DFT code can't add it with our PAW files that hold 4f electrons in the core."], "caution": "The crystal's structure or ground state is in some doubt; see the notes after the results.", "structure": {"cell": {"a": 13.686, "b": 4.445, "c": 16.159}, "sites": [["Ba", "4c", 0.2385, 0.25, 0.1697], ["Dy", "4c", 0.059, 0.25, 0.3907], ["Dy", "4c", 0.0813, 0.25, 0.9036], ["Te", "4c", 0.0911, 0.25, 0.5765], ["Te", "4c", 0.2955, 0.25, 0.8395], ["Te", "4c", 0.3725, 0.25, 0.529], ["Te", "4c", 0.4727, 0.25, 0.284]], "relaxed_in": "r²SCAN+rVV10", "starting_structure": "a measured one from the Crystallography Open Database"}, "values": {"electron_mass_mₑ": 0.43, "electron_masses_by_direction_mₑ": {"along b": 0.23, "along c": 0.6, "along a": 1.0}, "electron_density_of_states_mass_mₑ": 0.51, "effective_density_of_conduction_states_at_300_K_per_cm3": 9e+18, "conduction_bottom_at": "Γ", "distance_to_the_next_conduction_band_eV": 0.23, "hole_mass_mₑ": 0.51, "hole_masses_by_direction_mₑ": {"along a": 0.24, "along c": 0.91, "along b": 1.6}, "hole_density_of_states_mass_mₑ": 0.81, "effective_density_of_valence_states_at_300_K_per_cm3": 1.8e+19, "valence_top_at": "Γ", "distance_to_the_next_valence_band_eV": 0.11}, "ground_state": {"method": "r²SCAN+rVV10", "program": "our DFT code", "energy_above_hull_meV_per_atom": 0, "magnetic_order_without_4f_moments": "none"}, "notes_on_the_results": {"notes": ["The remaining notes are on the crystal's structure and ground state.", "The ground state's band edges weren't searched for again with spin–orbit coupling, so its gap with that may be too wide."]}, "run_times": {"this_property": ["Our DFT code, r²SCAN+rVV10 single point with band energies, 6 runs (28 atoms, 12 k-points): from 27 s (bands at 20 k-points) to 3.7 min (bands at 320 k-points) on 16 vCPUs (AMD EPYC), summing to 14 min.", "Our DFT code, r²SCAN+rVV10 single point with band energies (28 atoms, 12 k-points, bands at 1 k-point): 33 s on 4 vCPUs (AMD EPYC).", "BoltzTraP2, band interpolation and Boltzmann transport (28 atoms, 10 bands, 487 irreducible k-points): 11 s on 4 vCPUs (AMD EPYC).", "Together these used 3.7 vCPU-hours."]}}